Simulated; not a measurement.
{"series": "A metal's adatom takes a ligand from the terrace and desorbs (the metal and its face: W on W(110); the atoms of that element that it already has: 0; its other ligands, which are O atoms: 1; the atoms of that element on the cell's terrace: 1)", "what_changes": "the element that it takes", "about": "These values are gathered from the members' own records, and the series may have further members that aren't given here. A pair of members is compared in the methods that have both. The methods disagree on it if two put it in opposite orders, each by more than any stated margin, and it's otherwise too close to tell if one is within that margin. Signs are counted likewise. A percentage is null where the mean size is within the margin. Agreement between methods doesn't show that they're right.", "quantities": [{"quantity": "the barrier to the ligand's uptake, from the lowest earlier minimum, in eV", "methods_and_checks": ["Plane-wave PAW DFT on slabs in the DFT code, with no zero-point terms. A learned potential proposed the structures, r²SCAN+rVV10 converged them, and any other method is a single point on those. This sort of step hasn't been checked against measurements. In a related check of 14 measured bonds of H, O, Cl and I atoms to metals, r²SCAN+rVV10 overbound by a mean 12% (28% in the four with a halogen), where RPBE erred by 5%. RPBE has no dispersion term, so can put a state that dispersion binds, as it does a large adsorbed molecule, far too high. The methods' agreement is therefore also counted without it. Each member's path starts from just one arrangement. So a difference of several tenths of an eV, or as much as a barrier itself, may only reflect the side from which the ligand comes, or a missed path."], "members": [{"member": "F", "note": "Its own record lists a doubt. The barrier's saddle is that of the approach across the terrace, with the new bond's atoms still 3.1 Å apart. The barrier counts from before a move of 5.3 Å to the path's start, whose own saddle wasn't located. ", "r²SCAN+rVV10": 0.3, "rev-vdW-DF2": 0.22, "RPBE": 0.14}, {"member": "Cl", "note": "Its own record lists a doubt. The barrier's saddle is that of the approach across the terrace, with the new bond's atoms still 4.1 Å apart. The new bond forms over another saddle than the barrier's, which r²SCAN+rVV10 puts at +0.23 eV from the surface before the step.", "r²SCAN+rVV10": 0.28, "rev-vdW-DF2": 0.22, "RPBE": 0.19}], "agreement": {"margin": 0.03, "all methods but RPBE": {"on_each_member's_sign": {"agree": 2, "disagree": 0}, "on_each_pair's_order": {"agree": 0, "disagree": 0, "too_close_to_tell": 1}}, "all methods": {"on_each_member's_sign": {"agree": 2, "disagree": 0}, "on_each_pair's_order": {"agree": 0, "disagree": 0, "too_close_to_tell": 1}}, "rev-vdW-DF2 against r²SCAN+rVV10": {"on_each_member's_sign": {"agree": 2, "disagree": 0}, "on_each_pair's_order": {"agree": 0, "disagree": 0, "too_close_to_tell": 1}, "mean_difference": -0.07, "mean_absolute_difference_as_percent_of_the_mean_size": 24.1, "mean_absolute_difference_in_changes_between_members_as_percent_of_their_mean_size": null}, "RPBE against r²SCAN+rVV10": {"on_each_member's_sign": {"agree": 2, "disagree": 0}, "on_each_pair's_order": {"agree": 0, "disagree": 0, "too_close_to_tell": 1}, "mean_difference": -0.125, "mean_absolute_difference_as_percent_of_the_mean_size": 43.1, "mean_absolute_difference_in_changes_between_members_as_percent_of_their_mean_size": null}}}, {"quantity": "the reaction energy of the ligand's uptake, to the lowest adsorbed product found, in eV", "methods_and_checks": ["Plane-wave PAW DFT on slabs in the DFT code, with no zero-point terms. A learned potential proposed the structures, r²SCAN+rVV10 converged them, and any other method is a single point on those. This sort of step hasn't been checked against measurements. In a related check of 14 measured bonds of H, O, Cl and I atoms to metals, r²SCAN+rVV10 overbound by a mean 12% (28% in the four with a halogen), where RPBE erred by 5%. RPBE has no dispersion term, so can put a state that dispersion binds, as it does a large adsorbed molecule, far too high. The methods' agreement is therefore also counted without it."], "members": [{"member": "F", "note": "Its own record lists a doubt.", "r²SCAN+rVV10": -1.03, "rev-vdW-DF2": -1.03, "RPBE": -1.27}, {"member": "Cl", "note": "Its own record lists a doubt.", "r²SCAN+rVV10": -0.57, "rev-vdW-DF2": -0.55, "RPBE": -0.7}], "agreement": {"margin": 0.03, "all methods but RPBE": {"on_each_member's_sign": {"agree": 2, "disagree": 0}, "on_each_pair's_order": {"agree": 1, "disagree": 0}}, "all methods": {"on_each_member's_sign": {"agree": 2, "disagree": 0}, "on_each_pair's_order": {"agree": 1, "disagree": 0}}, "rev-vdW-DF2 against r²SCAN+rVV10": {"on_each_member's_sign": {"agree": 2, "disagree": 0}, "on_each_pair's_order": {"agree": 1, "disagree": 0}, "mean_difference": 0.01, "mean_absolute_difference_as_percent_of_the_mean_size": 1.2, "mean_absolute_difference_in_changes_between_members_as_percent_of_their_mean_size": 4.3}, "RPBE against r²SCAN+rVV10": {"on_each_member's_sign": {"agree": 2, "disagree": 0}, "on_each_pair's_order": {"agree": 1, "disagree": 0}, "mean_difference": -0.185, "mean_absolute_difference_as_percent_of_the_mean_size": 23.1, "mean_absolute_difference_in_changes_between_members_as_percent_of_their_mean_size": 23.9}}}, {"quantity": "the desorption energy of the lowest adsorbed product found, in eV", "methods_and_checks": ["Plane-wave PAW DFT on slabs in the DFT code, with no zero-point terms. A learned potential proposed the structures, r²SCAN+rVV10 converged them, and any other method is a single point on those. This sort of step hasn't been checked against measurements. In a related check of 14 measured bonds of H, O, Cl and I atoms to metals, r²SCAN+rVV10 overbound by a mean 12% (28% in the four with a halogen), where RPBE erred by 5%. RPBE has no dispersion term, so can put a state that dispersion binds, as it does a large adsorbed molecule, far too high. The methods' agreement is therefore also counted without it."], "members": [{"member": "F", "note": "Its own record lists a doubt.", "r²SCAN+rVV10": 6.48, "rev-vdW-DF2": 6.35, "RPBE": 5.3}, {"member": "Cl", "note": "Its own record lists a doubt.", "r²SCAN+rVV10": 6.73, "rev-vdW-DF2": 6.63, "RPBE": 5.3}], "agreement": {"margin": 0.03, "all methods but RPBE": {"on_each_member's_sign": {"agree": 2, "disagree": 0}, "on_each_pair's_order": {"agree": 1, "disagree": 0}}, "all methods": {"on_each_member's_sign": {"agree": 2, "disagree": 0}, "on_each_pair's_order": {"agree": 0, "disagree": 0, "too_close_to_tell": 1}}, "rev-vdW-DF2 against r²SCAN+rVV10": {"on_each_member's_sign": {"agree": 2, "disagree": 0}, "on_each_pair's_order": {"agree": 1, "disagree": 0}, "mean_difference": -0.115, "mean_absolute_difference_as_percent_of_the_mean_size": 1.7, "mean_absolute_difference_in_changes_between_members_as_percent_of_their_mean_size": 12.0}, "RPBE against r²SCAN+rVV10": {"on_each_member's_sign": {"agree": 2, "disagree": 0}, "on_each_pair's_order": {"agree": 0, "disagree": 0, "too_close_to_tell": 1}, "mean_difference": -1.31, "mean_absolute_difference_as_percent_of_the_mean_size": 19.8, "mean_absolute_difference_in_changes_between_members_as_percent_of_their_mean_size": 100.0}}}, {"quantity": "the reaction energy, to the product in the gas, in eV", "methods_and_checks": ["Plane-wave PAW DFT on slabs in the DFT code, with no zero-point terms. A learned potential proposed the structures, r²SCAN+rVV10 converged them, and any other method is a single point on those. This sort of step hasn't been checked against measurements. In a related check of 14 measured bonds of H, O, Cl and I atoms to metals, r²SCAN+rVV10 overbound by a mean 12% (28% in the four with a halogen), where RPBE erred by 5%. RPBE has no dispersion term, so can put a state that dispersion binds, as it does a large adsorbed molecule, far too high. The methods' agreement is therefore also counted without it."], "members": [{"member": "F", "note": "Its own record lists a doubt.", "r²SCAN+rVV10": 5.45, "rev-vdW-DF2": 5.33, "RPBE": 4.03}, {"member": "Cl", "note": "Its own record lists a doubt.", "r²SCAN+rVV10": 6.16, "rev-vdW-DF2": 6.08, "RPBE": 4.6}], "agreement": {"margin": 0.03, "all methods but RPBE": {"on_each_member's_sign": {"agree": 2, "disagree": 0}, "on_each_pair's_order": {"agree": 1, "disagree": 0}}, "all methods": {"on_each_member's_sign": {"agree": 2, "disagree": 0}, "on_each_pair's_order": {"agree": 1, "disagree": 0}}, "rev-vdW-DF2 against r²SCAN+rVV10": {"on_each_member's_sign": {"agree": 2, "disagree": 0}, "on_each_pair's_order": {"agree": 1, "disagree": 0}, "mean_difference": -0.1, "mean_absolute_difference_as_percent_of_the_mean_size": 1.7, "mean_absolute_difference_in_changes_between_members_as_percent_of_their_mean_size": 5.6}, "RPBE against r²SCAN+rVV10": {"on_each_member's_sign": {"agree": 2, "disagree": 0}, "on_each_pair's_order": {"agree": 1, "disagree": 0}, "mean_difference": -1.49, "mean_absolute_difference_as_percent_of_the_mean_size": 25.7, "mean_absolute_difference_in_changes_between_members_as_percent_of_their_mean_size": 19.7}}}]}